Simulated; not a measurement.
{"formula": "Sr3MgSi2O8", "space_group": "P-3m1", "property": "vacancy", "of": {"defect": "Mg vacancy", "charge": 0}, "method": {"name": "r²SCAN supercell, relaxed in a fixed cell", "program": "dft", "known_error": "In 25 pure metals the vacancy's energy was 0.3 eV from the measured one on average and up to 1.1 eV off, and five vacancies other than O's in compounds with a gap were 0.2 to 1.1 eV too low; no alloy or metallic compound was checked, and of magnetic compounds only two oxides, whose O vacancies were 0.3 and 0.9 eV too high."}, "notes": ["Only the neutral defect was calculated, though in a crystal with a gap a charged one may cost less.", "The remaining notes are on the crystal's structure and ground state.", "The gap in r²SCAN is typically 20 to 30% too narrow, by our tests."], "caution": "Some of these results are doubtful; see the notes after them.", "structure": {"cell": {"a": 5.449, "c": 6.925}, "sites": [["Sr", "1a", 0, 0, 0], ["Sr", "2d", "1/3", "2/3", 0.3419], ["Mg", "1b", 0, 0, 0.5], ["Si", "2d", "1/3", "2/3", 0.7775], ["O", "2d", "1/3", "2/3", 0.0075], ["O", "6i", 0.1733, 0.8267, 0.6841]], "relaxed_in": "r²SCAN", "starting_structure": "a calculated one from the Alexandria database"}, "values": {"formation_energy_with_its_atom_put_in_its_element_eV": null, "element_as": null, "change_of_net_moment_muB": null}, "ground_state": {"method": "r²SCAN", "program": "dft", "energy_above_hull_meV_per_atom": 6, "magnetic_order": "none"}, "notes_on_the_results": {"notes": ["Those differ slightly, which adds to the error of any difference between the runs, and can by itself fail a check.", "Its energy isn't settled. The crystal itself has a lower form, into which the defect lets it relax. With the atom put back, the supercell of 112 atoms relaxes to 5 meV per atom under the crystal, or 0.60 eV in all. There O has moved furthest, by 0.40 Å, and to within 0.1 Å the space group is C2/c. It changes the moments of atoms over 5.4 Å away by up to 0.4 μB, so either its own holes or electrons have settled far from it, or the whole supercell has turned magnetic. In a supercell of 112 atoms that repeats every 10.9 Å, the calculation gave 9.34 eV for the vacancy, against hcp Mg (space group P6_3/mmc). The vacancy is set against the supercell relaxed without it, which lies 0.60 eV under the undistorted crystal. The cell's net moment changed by 2.00 μB. A lone vacancy's energy in this crystal may be very different, so nothing here counts as a value. A learned potential (PET-OMat) finds the crystal itself ready to distort, as DFT does, so DFT started from the undistorted crystal. There was no general search for other minima, and one may be lower. Two further starting structures for DFT had a new bond between two of the vacancy's anions. One of those gave the lowest form, though those anions moved apart again. Its lead over the other forms may include the crystal's own gain.", "The remaining notes are on the crystal's structure and ground state.", "The crystal lies 6 meV per atom above another structure of this formula, one from the Materials Project in space group C2/c."]}, "run_times": {"this_property": ["The learned potential PET-OMat, relaxations of a supercell with a vacancy (111 atoms, 1 defect position): 97 s on 16 vCPUs (Intel Xeon).", "r²SCAN relaxation in a fixed cell, 7 runs (9 k-points): from 32 s (111 atoms, 7 steps) to 4.9 min (111 atoms, spin-polarised, 16 steps) on 16 vCPUs, summing to 14 min.", "r²SCAN single point, 11 runs: from 35 s to 2.1 min (both of those: 111 atoms, 9 k-points, spin-polarised) on 16 vCPUs (AMD EPYC), summing to 14 min.", "r²SCAN single point, 2 runs (14 atoms): 8 s (72 k-points) and 8 s (144 k-points) on 4 vCPUs (AMD EPYC).", "r²SCAN single point, 3 runs (111 atoms, 9 k-points, spin-polarised): 2.6 to 4.8 min each on 16 vCPUs (AMD EPYC), summing to 12 min.", "Together these used 11 vCPU-hours.", "Its runs, timed or not, include those on the perfect crystal, but not any shared ones behind its element's energy."]}}